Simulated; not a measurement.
{"formula": "YScNb2Ge2", "space_group": "P4mm", "property": "plasma frequency and Fermi velocity", "method": {"name": "r²SCAN", "program": "The DFT code and BoltzTraP2 26.3.1", "known_error": "In our tests on 28 metals, its plasma frequencies missed the measured ones by 13% in the median and were mostly too high, most of all in the magnets Fe and FeSn, at 1.7 and 2.6 times the measured."}, "notes": ["BoltzTraP2 interpolated the bands from 168 irreducible k-points. The sums over the Fermi surface are at 300 K, without spin–orbit coupling. The plasma frequency is Drude's, unscreened. All electrons are taken to have one mean free path λ, which isn't calculated. Correlations that make electrons heavier are left out.", "These are the figures of the magnetic order that is given, and can change much with that order.", "The remaining notes are on the crystal's structure and ground state.", "r²SCAN can give a metal moments that are too large, or that the real one lacks, and can choose the wrong order."], "structure": {"cell": {"a": 3.963, "c": 7.71}, "sites": [["Y", "1a", 0, 0, 0], ["Sc", "1b", 0.5, 0.5, 0.2944], ["Nb", "2c", 0.5, 0, 0.6371], ["Ge", "1a", 0, 0, 0.3867], ["Ge", "1b", 0.5, 0.5, 0.8879]], "relaxed_in": "r²SCAN", "starting_structure": "a calculated one from the Open Quantum Materials Database"}, "values": {"plasma_frequency_eV": 3.5, "rms_fermi_velocity_1e5_m_per_s": 5.19, "resistivity_times_mean_free_path_1e-16_ohm_m2": 22.8, "lowest_plasma_frequency_eV": 2.37, "highest_plasma_frequency_eV": 3.95, "resistivity_times_mean_free_path_along_best_axis_1e-16_ohm_m2": 18.9, "resistivity_times_mean_free_path_along_worst_axis_1e-16_ohm_m2": 38.7, "spin_polarisation_of_current_percent": 22}, "ground_state": {"method": "r²SCAN", "program": "dft", "energy_above_hull_meV_per_atom": 13, "magnetic_order": "ferromagnetic"}, "notes_on_the_results": {"notes": ["The plasma frequency is 3.95 eV in the ab plane and 2.37 along c, with a root mean square of 3.50.", "The resistivity times λ is 18.9 × 10⁻¹⁶ Ω m² in the ab plane and 38.7 along c, with a harmonic mean of 22.8.", "The mean plasma frequency is 2.73 eV for the majority spin and 2.19 eV for the minority spin, which add in squares. In these sums the two spins have 0.24 and 0.11 states per eV and atom, with root-mean-square velocities of 4.87 and 5.82 × 10⁵ m/s. With one relaxation time, the current's spin polarisation is 22%, in favour of the majority spin."]}, "run_times": {"this_property": ["r²SCAN single point with band energies, 3 runs (6 atoms, 784 k-points, spin-polarised): from 11 s (bands at 72 k-points) to 20 s (bands at 320 k-points) on 16 vCPUs (AMD EPYC), summing to 47 s.", "BoltzTraP2, band interpolation and Boltzmann transport, 2 runs (6 atoms, 9 bands): 9 s (168 irreducible k-points) and 11 s (72 irreducible k-points) on 4 vCPUs (AMD EPYC).", "Together these used 14 vCPU-minutes."]}}